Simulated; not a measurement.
{"formula": "CrBrCl", "space_group": "Cm", "property": "effective masses", "method": {"name": "r²SCAN+U+rVV10 without spin–orbit coupling or phonons, as the bare bands' conductivity masses, averaged over each edge's carriers at 300 K", "program": "The DFT code and BoltzTraP2 26.3.1"}, "notes": ["The layers lie in the ab plane.", "A carrier's mass is the harmonic mean over directions.", "The distance to the next band is the least at one k-point, among the states within 0.1 eV of the edge.", "The masses are averaged over magnetic domains.", "The moments are held in their order, which a real crystal may have lost at 300 K. Another order, even of nearly the same energy, can halve or double a heavy mass.", "Values are capped at 50 mₑ. A heavier mass is only rough, and the interpolation's noise can make it far too light.", "These masses can depend strongly on the U, and with the same U two codes differed by a quarter in one of our tests. Real carriers in such a crystal may hop as small polarons, which are left out.", "The remaining notes are on the crystal's structure and ground state.", "In our tests on five chlorides and bromides, the gap in r²SCAN with a U was up to 1.5 eV too narrow.", "r²SCAN+U+rVV10 can choose the wrong magnetic order, or give one to a crystal that really has none."], "caution": "Some of these results are doubtful; see the notes after them.", "structure": {"cell": {"a": 6.982, "b": 3.539, "c": 6.004, "beta": 94.3}, "sites": [["Cr", "2a", 0, 0, 0], ["Br", "2a", 0.346, 0, 0.743], ["Cl", "2a", 0.6426, 0, 0.2287]], "relaxed_in": "r²SCAN+U+rVV10 (U = 1 eV on Cr)", "starting_structure": "a calculated one from the Alexandria database"}, "values": {"electron_mass_mₑ": 1.8, "electron_masses_by_direction_mₑ": {"along b": 0.89, "at 21° from [101]": 1.9, "at 12° from [10−1]": "over 50"}, "electron_mass_within_layers_mₑ": 1.6, "electron_density_of_states_mass_mₑ": 5.8, "effective_density_of_conduction_states_at_300_K_per_cm3": 3.5e+20, "distance_to_the_next_conduction_band_of_its_spin_eV": 2.0, "hole_mass_mₑ": 5.7, "hole_masses_by_direction_mₑ": {"at 3° from a": 2.9, "along b": 6.8, "at 3° from the normal to the ab plane": 26}, "hole_mass_within_layers_mₑ": 4.1, "hole_density_of_states_mass_mₑ": 8.0, "effective_density_of_valence_states_at_300_K_per_cm3": 5.7e+20, "distance_to_the_next_valence_band_of_its_spin_eV": 0.82}, "ground_state": {"method": "r²SCAN+U+rVV10", "program": "dft", "energy_above_hull_meV_per_atom": 7, "magnetic_order": "antiferromagnetic"}, "notes_on_the_results": {"notes": ["Electrons: 0.89 mₑ along b, 1.92 at 21° from [101] and 150 at 12° from [10−1], with a harmonic mean of 1.82. Within the layers the mass runs from 0.89 mₑ along b to 8.93 along a, with a harmonic mean of 1.62. Their density-of-states mass, with all bands and valleys, is 5.76 mₑ. At the edge's own wavevector, the next band of its spin lies 2.20 eV higher. Among the states within 0.1 eV of the edge, that vertical distance falls to about 2.00 eV.", "The gap of these bands, 1.54 eV, is well under HSE06's, 3.16, but HSE06 can overstate the gaps of such compounds, so either may be the nearer.", "The magnetic cell is twice as large as the crystal's primitive cell. That folds the bands, so the next band can be the same one, brought from another wavevector.", "The remaining notes are on the crystal's structure and ground state.", "In its magnetic order, a distortion strains the crystal by up to 0.5%, which is averaged out in the structure that is given."], "on_the_method": {"known_error": "We have no test on magnets or on bands as narrow as its holes', whose masses depend strongly on the functional and the U, and whose real carriers often hop as small polarons."}}, "run_times": {"this_property": ["r²SCAN+U+rVV10 single point with band energies, 6 runs (6 atoms, 288 k-points, spin-polarised): from 9 s (bands at 1 k-point) to 45 s (bands at 320 k-points) on 16 vCPUs (Intel Xeon), summing to 3.0 min.", "BoltzTraP2, band interpolation and Boltzmann transport (6 atoms, 4 bands, 722 irreducible k-points): 20 s on 4 vCPUs (AMD EPYC).", "Together these used 49 vCPU-minutes."]}}